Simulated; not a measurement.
{"formula": "BiGeTeO6", "space_group": "P-31c", "property": "electric field gradients and quadrupole couplings", "method": {"name": "r²SCAN", "program": "dft", "known_error": "In our tests on 74 crystals, none a known magnet or with a U, 83 quadrupole couplings lay typically 10% from the measured ones, but small ones can be far off, and in four salts with nearly degenerate d orbitals Fe's Mössbauer splittings were mostly 1.6 to 3 times too large."}, "notes": ["The gradients are for atoms at rest. Vzz is the tensor's principal value of largest size. A coupling is the size of eQVzz/h, for the isotope's tabulated quadrupole moment Q (Stone, IAEA, INDC(NDS)-0833, 2021, and for Bi arXiv:2503.19488). The gradients are calculated with harder PAW data than usual, which can change the gradients at elements other than Bi by about a tenth.", "Spin–orbit coupling is left out, which can move the gradients at and beside Bi and Te. In our tests it moved some heavy elements' by next to nothing, and Bi's in Bi₂Se₃ by over half.", "The gradients are those of the magnetic state, whose order, uneven filling of the orbitals or slight distortion can give a site a gradient or an asymmetry that the structure's symmetry forbids. Where it makes a site's atoms differ, the largest is given. An NQR line leaves out the hyperfine field of that order, which would split it.", "The remaining notes are on the crystal's structure and ground state.", "Without a U, r²SCAN can turn an insulating oxide or halide with moments into a metal.", "r²SCAN can give a metal moments that are too large, or that the real one lacks, and can choose the wrong order."], "caution": "Some of these results are doubtful; see the notes after them.", "values": {"sites": {"Bi": {"Vzz_1e21_V_per_m2": -8.22, "asymmetry": 0.0, "Vzz_axis": "along c", "isotope": "209Bi", "quadrupole_coupling_size_MHz": 83.8, "highest_NQR_line_MHz": 14.0}, "Ge": {"Vzz_1e21_V_per_m2": 1.39, "asymmetry": 0.0, "isotope": "73Ge", "quadrupole_coupling_size_MHz": 6.59, "highest_NQR_line_MHz": 1.1}, "Te": {"Vzz_1e21_V_per_m2": 3.54, "asymmetry": 0.0}, "O": {"Vzz_1e21_V_per_m2": -9.84, "asymmetry": 0.39, "isotope": "17O", "quadrupole_coupling_size_MHz": 6.09, "highest_NQR_line_MHz": 1.78}}}, "structure": {"cell": {"a": 5.235, "c": 10.003}, "sites": [["Bi", "2b", 0, 0, 0], ["Ge", "2c", "1/3", "2/3", 0.25], ["Te", "2d", "2/3", "1/3", 0.25], ["O", "12i", 0.0214, 0.3797, 0.1421]], "relaxed_in": "r²SCAN", "starting_structure": "a calculated one from the Alexandria database"}, "ground_state": {"method": "r²SCAN", "program": "dft", "energy_above_hull_meV_per_atom": 154, "magnetic_order": "ferromagnetic", "kind_of_order_is_decided_in_this_method": false}, "notes_on_the_results": {"notes": ["By Löwdin's projections, Bi's p orbital along the axis of Vzz holds 0.51 electrons, and the two across it 0.48 each on average. These counts move charge from anions to cations, so they compare only between sites with like neighbours, and to about 0.03 electron. In our tests an imbalance of under 0.2 electron followed the gradient poorly.", "At Ge, Te and O, a coarser mesh of k-points may change the gradient by up to a quarter, or by 0.04 × 10²¹ V/m² where it is small.", "The remaining notes are on the crystal's structure and ground state.", "The magnetic order is undecided, since a rougher run with opposed spins, which are slight within the atomic spheres, ended near or below parallel spins and wasn't followed up.", "Spin–orbit coupling takes the ground state's density of states at the Fermi level from 0.08 to 0.11 per eV per atom."]}, "run_times": {"this_property": ["r²SCAN single point with electric field gradients, 2 runs (18 atoms, spin-polarised, 800 eV cutoff): 78 s (500 k-points) and 2.3 min (1,008 k-points) on 16 vCPUs (AMD EPYC).", "r²SCAN single point (18 atoms, 500 k-points, spin-polarised): 34 s on 16 vCPUs (AMD EPYC).", "Together these used 66 vCPU-minutes."]}}